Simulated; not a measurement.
{"material": "amorphous Ta₂Zr₂O₉ on Ge₇Sn", "family": "amorphous insulators on silicon, germanium and other cubic channels", "design": {"channel": "Ge7Sn", "host": "Ta", "guest": "Zr", "share": 0.5, "nitrogen": 0}, "what": "one periodic stack of amorphous Ta₂Zr₂O₉ and Ge₇Sn(001), with two interfaces", "formula": "Sn12Ta20Zr20Ge76O106", "method": "A stack is periodic, with two abrupt interfaces on Ge₇Sn(001), and has no native oxide, interlayer, hydrogen or fixed charge. The insulator has just enough extra anions to take the electrons of the faces' cut bonds. The channel is an unstrained, ordered cell of eight atoms, and not a random alloy. The insulator was melted and quenched between the faces by the learned potential PET-MAD, with every mass set to 25 u, under restraints that keep the channel whole, its back bonds free of anions, the anions apart and the film unpolarised. Then r²SCAN relaxed it for up to about eight steps at one k-point, with the channel's inner planes held, and lined up the two sides by the potentials at their atoms. The insulator's edges are medians over 6 cells of the glass alone, which PET-MAD quenched and r²SCAN relaxed. They are from PBE0 with 1/ε∞ of exact exchange, in one snapshot of PET-MAD's zero-point and 300 K vibrations. The channel's edges are HSE06's at r²SCAN's lattice, with the valence edge raised as spin–orbit coupling raises r²SCAN's. The code is our DFT code, but for the channel's lattice and spin–orbit shift and the glass's ε∞, which are VASP's.", "check_against_measurements": {"summary": "This method failed its check, against internal photoemission from one group on 12 channels and photoemission from seven groups on silicon. Between channels, a change in the insulator's conduction edge over the channel's valence edge was 0.68 eV off (root mean square), where 0.5 was allowed and predicting no change gives 0.70. A change of insulator was 0.69 eV off for electrons, against 0.64, and 0.87 for holes, against 0.92. Without silica, both were about twice as far off as predicting no change. Against internal photoemission, the conduction edges of insulators other than silica lay 0.5 eV too low on silicon, on average, and 0.5 eV too high on germanium. Barriers for holes were 0.7 eV too high on average, and Al₂O₃'s and HfO₂'s on silicon 0.9 to 2.3 eV too high. Nine of the alloy channels weren't compared, SiGe among them. The channel's gap, which the barrier for electrons subtracts, is unchecked, as are the density, the permittivity and the bonds.", "properties": {}}, "caveats": ["The potential feels no long-range field, and it sets where the ions near the interface end up, and so the interface's dipole. Melting eight pairs again in r²SCAN moved their mean barriers by up to 0.7 eV, and the standard errors leave that out.", "A stack has a gap if r²SCAN gives it over 0.3 eV at its one k-point. The others are averaged in, and the mean is unsound if they are the majority.", "By our own rule, a cell is partly crystallised if its cations' strongest Bragg peak is over half a perfect crystal's. Glassy ones have 0.15 to 0.4 of it, and some lie between.", "The hybrid's gaps of these glasses can miss those of real films by about 2 eV either way. Silica's is 9.9 eV against a measured 8.9 (Afanas'ev and Stesmans, 2000)."], "caution": "Some of these results are doubtful; see the notes after them.", "this_stack": {"electron_barrier_ev": 2.724, "hole_barrier_ev": 2.81, "r2scan_gap_at_one_k_point_ev": 0.611}, "mean_of_all_stacks": {"electron_barrier_ev": 2.338, "hole_barrier_ev": 3.195, "percent_with_a_gap": 90.0}, "partly_crystallised": false, "strongest_bragg_peak_of_the_cations": 0.264, "mean_atom_of_the_channel_faces": {"bonds_to_insulator_anions": 2.0, "bonds_to_insulator_cations": 0.0, "bonds_along_the_face": 0.0, "share_with_under_four_bonds": 0.0}, "largest_force_left_ev_angstrom": 0.182, "quench_ps": 13.8, "structure_from_learned_potential": {"lattice_angstrom": [[11.592, 0.0, 0.0], [0.0, 11.592, 0.0], [0.0, 0.0, 33.336]], "sites_fractional": [["Ge", 0.9697, 0.9471, 0.4476], ["Ge", 0.2547, 0.279, 0.4408], ["Ge", 0.9679, 0.4607, 0.4493], ["Ge", 0.2625, 0.7796, 0.4351], ["Ge", 0.4557, 0.9893, 0.4404], ["Ge", 0.7414, 0.2746, 0.435], ["Ge", 0.4822, 0.4552, 0.4368], ["Ge", 0.7402, 0.7669, 0.4354], ["Ge", 0.1163, 0.3836, 0.3968], ["Sn", 0.3491, 0.1274, 0.3915], ["Ge", 0.1122, 0.8729, 0.3938], ["Sn", 0.373, 0.6188, 0.3965], ["Ge", 0.6184, 0.3743, 0.3868], ["Sn", 0.8738, 0.1149, 0.4017], ["Ge", 0.611, 0.8871, 0.3948], ["Sn", 0.8717, 0.616, 0.3987], ["Ge", 0.0015, 0.2487, 0.3524], ["Ge", 0.2333, 0.989, 0.3471], ["Ge", 0.9979, 0.7449, 0.3499], ["Ge", 0.2413, 0.4965, 0.3495], ["Ge", 0.496, 0.246, 0.3473], ["Ge", 0.7449, 0.9988, 0.3504], ["Ge", 0.5013, 0.7513, 0.3502], ["Ge", 0.7469, 0.4981, 0.3477], ["Ge", 0.125, 0.125, 0.3057], ["Ge", 0.375, 0.375, 0.3057], ["Ge", 0.125, 0.625, 0.3057], ["Ge", 0.375, 0.875, 0.3057], ["Ge", 0.625, 0.125, 0.3057], ["Ge", 0.875, 0.375, 0.3057], ["Ge", 0.625, 0.625, 0.3057], ["Ge", 0.875, 0.875, 0.3057], ["Ge", 0.0041, 0.9959, 0.2637], ["Ge", 0.2459, 0.2541, 0.2637], ["Ge", 0.0041, 0.4959, 0.2637], ["Ge", 0.2459, 0.7541, 0.2637], ["Ge", 0.5041, 0.9959, 0.2637], ["Ge", 0.7459, 0.2541, 0.2637], ["Ge", 0.5041, 0.4959, 0.2637], ["Ge", 0.7459, 0.7541, 0.2637], ["Ge", 0.125, 0.375, 0.2188], ["Sn", 0.375, 0.125, 0.2188], ["Ge", 0.125, 0.875, 0.2188], ["Sn", 0.375, 0.625, 0.2188], ["Ge", 0.625, 0.375, 0.2188], ["Sn", 0.875, 0.125, 0.2188], ["Ge", 0.625, 0.875, 0.2188], ["Sn", 0.875, 0.625, 0.2188], ["Ge", 0.0041, 0.2541, 0.1739], ["Ge", 0.2459, 0.9959, 0.1739], ["Ge", 0.0041, 0.7541, 0.1739], ["Ge", 0.2459, 0.4959, 0.1739], ["Ge", 0.5041, 0.2541, 0.1739], ["Ge", 0.7459, 0.9959, 0.1739], ["Ge", 0.5041, 0.7541, 0.1739], ["Ge", 0.7459, 0.4959, 0.1739], ["Ge", 0.125, 0.125, 0.1318], ["Ge", 0.375, 0.375, 0.1318], ["Ge", 0.125, 0.625, 0.1318], ["Ge", 0.375, 0.875, 0.1318], ["Ge", 0.625, 0.125, 0.1318], ["Ge", 0.875, 0.375, 0.1318], ["Ge", 0.625, 0.625, 0.1318], ["Ge", 0.875, 0.875, 0.1318], ["Ge", 0.9989, 0.005, 0.0882], ["Ge", 0.2553, 0.2512, 0.0893], ["Ge", 0.0042, 0.4951, 0.0914], ["Ge", 0.2577, 0.7474, 0.0908], ["Ge", 0.4963, 0.0037, 0.0878], ["Ge", 0.7557, 0.2489, 0.0861], ["Ge", 0.4988, 0.4988, 0.0882], ["Ge", 0.7495, 0.7536, 0.089], ["Ge", 0.1388, 0.385, 0.05], ["Sn", 0.3762, 0.1338, 0.0366], ["Ge", 0.1367, 0.8799, 0.0542], ["Sn", 0.3853, 0.6348, 0.0385], ["Ge", 0.6259, 0.3775, 0.0463], ["Sn", 0.896, 0.1388, 0.0333], ["Ge", 0.6293, 0.8852, 0.0476], ["Sn", 0.877, 0.6173, 0.0447], ["Ge", 0.0393, 0.2933, 0.9939], ["Ge", 0.2351, 0.9871, 0.0011], ["Ge", 0.0333, 0.7455, 0.0126], ["Ge", 0.2222, 0.5257, 0.9999], ["Ge", 0.5426, 0.2421, 0.9942], ["Ge", 0.7313, 0.0143, 0.999], ["Ge", 0.5456, 0.7498, 0.9979], ["Ge", 0.7245, 0.5136, 0.0009], ["O", 0.0469, 0.0063, 0.5822], ["Zr", 0.6919, 0.6475, 0.6636], ["Ta", 0.8143, 0.645, 0.8608], ["O", 0.2321, 0.0768, 0.6953], ["Ta", 0.5083, 0.2244, 0.5062], ["O", 0.6397, 0.0529, 0.6425], ["O", 0.1402, 0.2022, 0.8013], ["O", 0.9082, 0.6557, 0.9092], ["O", 0.0448, 0.1038, 0.7357], ["O", 0.2671, 0.9732, 0.8927], ["O", 0.1519, 0.5721, 0.7386], ["O", 0.5866, 0.164, 0.5492], ["O", 0.0207, 0.4271, 0.9696], ["O", 0.341, 0.8666, 0.8147], ["Zr", 0.1592, 0.9481, 0.7283], ["O", 0.367, 0.482, 0.7159], ["O", 0.0826, 0.8184, 0.8884], ["O", 0.4584, 0.0826, 0.4844], ["Zr", 0.0721, 0.6012, 0.7929], ["O", 0.8495, 0.3636, 0.4559], ["O", 0.6546, 0.7094, 0.4743], ["O", 0.5008, 0.8528, 0.8772], ["Zr", 0.6794, 0.1772, 0.6002], ["O", 0.14, 0.5769, 0.9049], ["O", 0.3921, 0.1251, 0.6028], ["O", 0.5092, 0.6946, 0.6877], ["O", 0.6481, 0.1347, 0.9798], ["O", 0.3614, 0.3009, 0.8027], ["Ta", 0.6455, 0.8902, 0.9085], ["O", 0.8839, 0.8064, 0.6023], ["Ta", 0.4341, 0.8345, 0.6896], ["O", 0.7448, 0.8573, 0.7348], ["O", 0.3014, 0.8418, 0.7198], ["O", 0.7191, 0.0806, 0.7234], ["O", 0.2425, 0.2992, 0.6642], ["O", 0.1343, 0.4429, 0.8103], ["O", 0.6507, 0.6429, 0.9878], ["Zr", 0.9928, 0.8818, 0.5502], ["Zr", 0.005, 0.0863, 0.8002], ["Zr", 0.6909, 0.018, 0.7802], ["O", 0.1625, 0.2441, 0.8797], ["Ta", 0.598, 0.4307, 0.618], ["O", 0.5421, 0.9341, 0.7081], ["Zr", 0.3773, 0.4992, 0.5526], ["O", 0.2214, 0.4344, 0.5825], ["O", 0.4294, 0.412, 0.6102], ["Zr", 0.3028, 0.2856, 0.6084], ["O", 0.7368, 0.5477, 0.618], ["O", 0.8535, 0.8496, 0.4575], ["O", 0.5872, 0.9462, 0.5767], ["O", 0.1826, 0.2553, 0.4857], ["O", 0.7402, 0.7896, 0.8823], ["Ta", 0.1238, 0.199, 0.6961], ["Zr", 0.8574, 0.456, 0.5636], ["Zr", 0.139, 0.369, 0.53], ["O", 0.9941, 0.8069, 0.9666], ["O", 0.8381, 0.133, 0.5948], ["O", 0.0125, 0.4661, 0.4992], ["O", 0.1553, 0.7203, 0.8197], ["O", 0.6015, 0.2834, 0.6401], ["O", 0.9624, 0.3752, 0.8928], ["Zr", 0.5189, 0.5457, 0.7331], ["Zr", 0.3429, 0.5738, 0.8944], ["O", 0.4068, 0.3134, 0.5377], ["O", 0.1308, 0.6489, 0.9835], ["O", 0.5334, 0.8063, 0.9483], ["Zr", 0.1784, 0.8814, 0.8404], ["Ta", 0.5709, 0.1491, 0.9028], ["O", 0.849, 0.0063, 0.7966], ["O", 0.4264, 0.6487, 0.8492], ["O", 0.7348, 0.9281, 0.9552], ["O", 0.5237, 0.2797, 0.9413], ["Zr", 0.0054, 0.1708, 0.593], ["O", 0.3994, 0.8836, 0.6366], ["O", 0.3384, 0.8979, 0.9763], ["O", 0.1204, 0.3402, 0.725], ["O", 0.2583, 0.4829, 0.5098], ["O", 0.5558, 0.4111, 0.769], ["O", 0.2984, 0.6454, 0.5792], ["O", 0.3436, 0.9118, 0.5527], ["O", 0.483, 0.1787, 0.8604], ["Zr", 0.1162, 0.094, 0.9102], ["Zr", 0.2891, 0.7541, 0.5308], ["O", 0.0265, 0.1976, 0.6521], ["O", 0.3069, 0.7407, 0.9147], ["O", 0.0816, 0.7477, 0.6366], ["O", 0.4954, 0.0227, 0.9275], ["Ta", 0.7054, 0.9708, 0.6841], ["O", 0.7246, 0.3509, 0.5843], ["O", 0.6984, 0.6041, 0.7275], ["O", 0.0301, 0.9488, 0.4953], ["O", 0.2035, 0.7286, 0.4795], ["O", 0.551, 0.4848, 0.4825], ["O", 0.4048, 0.3256, 0.454], ["O", 0.9433, 0.1347, 0.9142], ["O", 0.6644, 0.7226, 0.5583], ["O", 0.5892, 0.8904, 0.8025], ["Ta", 0.2161, 0.3179, 0.8285], ["O", 0.5829, 0.5023, 0.6703], ["O", 0.1301, 0.2408, 0.9539], ["O", 0.711, 0.2604, 0.8954], ["O", 0.5561, 0.389, 0.8532], ["O", 0.2749, 0.4229, 0.8746], ["Zr", 0.1298, 0.3959, 0.9173], ["O", 0.7215, 0.5291, 0.8759], ["Ta", 0.4725, 0.78, 0.817], ["O", 0.486, 0.6817, 0.7706], ["O", 0.9677, 0.3178, 0.5586], ["O", 0.6786, 0.0324, 0.8824], ["Ta", 0.5242, 0.3004, 0.8094], ["O", 0.4411, 0.6583, 0.5211], ["O", 0.1707, 0.2253, 0.5742], ["O", 0.3647, 0.8772, 0.4594], ["Ta", 0.2115, 0.4668, 0.703], ["O", 0.9448, 0.6862, 0.7596], ["Ta", 0.9474, 0.8092, 0.6588], ["O", 0.5606, 0.5117, 0.5642], ["O", 0.9363, 0.5838, 0.8325], ["Zr", 0.6127, 0.4317, 0.9104], ["O", 0.1184, 0.9431, 0.7864], ["O", 0.1191, 0.7587, 0.5553], ["Ta", 0.0528, 0.7053, 0.9241], ["Ta", 0.6143, 0.6049, 0.517], ["O", 0.0715, 0.0261, 0.8543], ["O", 0.6415, 0.2575, 0.4754], ["Zr", 0.1348, 0.6163, 0.6022], ["O", 0.763, 0.5364, 0.5221], ["O", 0.7271, 0.4358, 0.9565], ["Ta", 0.3788, 0.883, 0.9205], ["O", 0.9866, 0.5479, 0.5849], ["O", 0.2647, 0.4603, 0.9553], ["O", 0.1354, 0.0156, 0.9634], ["O", 0.857, 0.9514, 0.6644], ["Ta", 0.7254, 0.8476, 0.5821], ["O", 0.9063, 0.2103, 0.8312], ["O", 0.8561, 0.6958, 0.6826], ["Ta", 0.874, 0.2476, 0.8832], ["O", 0.4842, 0.5312, 0.9238], ["O", 0.038, 0.8676, 0.7018], ["O", 0.6181, 0.1725, 0.7962], ["O", 0.7466, 0.6991, 0.8085], ["O", 0.8142, 0.9142, 0.5424], ["Ta", 0.7905, 0.7141, 0.7551], ["O", 0.6762, 0.8131, 0.6418], ["O", 0.1764, 0.5379, 0.6556], ["Ta", 0.4345, 0.976, 0.5917]]}, "structure_after_r2scan": {"lattice_angstrom": [[11.592, 0.0, 0.0], [0.0, 11.592, 0.0], [0.0, 0.0, 33.336]], "sites_fractional": [["Ge", 0.97, 0.9468, 0.4456], ["Ge", 0.2607, 0.2775, 0.4359], ["Ge", 0.9697, 0.4603, 0.4452], ["Ge", 0.2624, 0.7811, 0.4333], ["Ge", 0.4588, 0.9887, 0.4378], ["Ge", 0.7434, 0.2785, 0.4336], ["Ge", 0.484, 0.4579, 0.4347], ["Ge", 0.7401, 0.77, 0.433], ["Ge", 0.1195, 0.3841, 0.3952], ["Sn", 0.3545, 0.1251, 0.3895], ["Ge", 0.1129, 0.8747, 0.3929], ["Sn", 0.3724, 0.6204, 0.3958], ["Ge", 0.621, 0.3765, 0.3858], ["Sn", 0.873, 0.1163, 0.4021], ["Ge", 0.6139, 0.8893, 0.3932], ["Sn", 0.8692, 0.6176, 0.3979], ["Ge", 0.0024, 0.2485, 0.3519], ["Ge", 0.234, 0.9893, 0.3459], ["Ge", 0.999, 0.7452, 0.3492], ["Ge", 0.2423, 0.4981, 0.3482], ["Ge", 0.4986, 0.2476, 0.3463], ["Ge", 0.7467, 0.0005, 0.3493], ["Ge", 0.5026, 0.752, 0.3493], ["Ge", 0.748, 0.4986, 0.3463], ["Ge", 0.125, 0.125, 0.3057], ["Ge", 0.375, 0.375, 0.3057], ["Ge", 0.125, 0.625, 0.3057], ["Ge", 0.375, 0.875, 0.3057], ["Ge", 0.625, 0.125, 0.3057], ["Ge", 0.875, 0.375, 0.3057], ["Ge", 0.625, 0.625, 0.3057], ["Ge", 0.875, 0.875, 0.3057], ["Ge", 0.0041, 0.9959, 0.2637], ["Ge", 0.2459, 0.2541, 0.2637], ["Ge", 0.0041, 0.4959, 0.2637], ["Ge", 0.2459, 0.7541, 0.2637], ["Ge", 0.5041, 0.9959, 0.2637], ["Ge", 0.7459, 0.2541, 0.2637], ["Ge", 0.5041, 0.4959, 0.2637], ["Ge", 0.7459, 0.7541, 0.2637], ["Ge", 0.125, 0.375, 0.2188], ["Sn", 0.375, 0.125, 0.2188], ["Ge", 0.125, 0.875, 0.2188], ["Sn", 0.375, 0.625, 0.2188], ["Ge", 0.625, 0.375, 0.2188], ["Sn", 0.875, 0.125, 0.2188], ["Ge", 0.625, 0.875, 0.2188], ["Sn", 0.875, 0.625, 0.2188], ["Ge", 0.0041, 0.2541, 0.1739], ["Ge", 0.2459, 0.9959, 0.1739], ["Ge", 0.0041, 0.7541, 0.1739], ["Ge", 0.2459, 0.4959, 0.1739], ["Ge", 0.5041, 0.2541, 0.1739], ["Ge", 0.7459, 0.9959, 0.1739], ["Ge", 0.5041, 0.7541, 0.1739], ["Ge", 0.7459, 0.4959, 0.1739], ["Ge", 0.125, 0.125, 0.1318], ["Ge", 0.375, 0.375, 0.1318], ["Ge", 0.125, 0.625, 0.1318], ["Ge", 0.375, 0.875, 0.1318], ["Ge", 0.625, 0.125, 0.1318], ["Ge", 0.875, 0.375, 0.1318], ["Ge", 0.625, 0.625, 0.1318], ["Ge", 0.875, 0.875, 0.1318], ["Ge", 0.9998, 0.0035, 0.0886], ["Ge", 0.2553, 0.2513, 0.0894], ["Ge", 0.0044, 0.4936, 0.0913], ["Ge", 0.257, 0.7474, 0.091], ["Ge", 0.4965, 0.0019, 0.0881], ["Ge", 0.7558, 0.2478, 0.0862], ["Ge", 0.4994, 0.4962, 0.0882], ["Ge", 0.75, 0.7518, 0.0893], ["Ge", 0.1387, 0.3837, 0.0498], ["Sn", 0.3732, 0.1299, 0.0361], ["Ge", 0.1332, 0.8758, 0.0536], ["Sn", 0.3835, 0.6323, 0.0386], ["Ge", 0.6257, 0.3737, 0.046], ["Sn", 0.8954, 0.135, 0.0326], ["Ge", 0.6281, 0.8817, 0.0483], ["Sn", 0.8768, 0.6152, 0.0439], ["Ge", 0.0433, 0.2875, 0.9943], ["Ge", 0.2327, 0.9819, 0.0012], ["Ge", 0.0319, 0.742, 0.0114], ["Ge", 0.2227, 0.5225, 0.9997], ["Ge", 0.5417, 0.2361, 0.9948], ["Ge", 0.7295, 0.0082, 0.0], ["Ge", 0.5453, 0.7459, 0.9994], ["Ge", 0.723, 0.5099, 0.0012], ["O", 0.0502, 0.9976, 0.5798], ["Zr", 0.6773, 0.6602, 0.6666], ["Ta", 0.8145, 0.6356, 0.86], ["O", 0.235, 0.0762, 0.6936], ["Ta", 0.5086, 0.2278, 0.5033], ["O", 0.6707, 0.0722, 0.6393], ["O", 0.1314, 0.2047, 0.8013], ["O", 0.9107, 0.6461, 0.9077], ["O", 0.0472, 0.1023, 0.7336], ["O", 0.2654, 0.9647, 0.8929], ["O", 0.1381, 0.5722, 0.7338], ["O", 0.5907, 0.1744, 0.5469], ["O", 0.0188, 0.418, 0.9684], ["O", 0.3396, 0.8598, 0.8153], ["Zr", 0.1593, 0.9504, 0.7271], ["O", 0.358, 0.4849, 0.715], ["O", 0.0822, 0.811, 0.8869], ["O", 0.466, 0.0837, 0.4818], ["Zr", 0.0685, 0.5983, 0.7902], ["O", 0.8513, 0.3655, 0.456], ["O", 0.6498, 0.718, 0.4717], ["O", 0.4994, 0.845, 0.8783], ["Zr", 0.6941, 0.1957, 0.595], ["O", 0.1388, 0.5692, 0.9041], ["O", 0.3948, 0.1307, 0.6016], ["O", 0.506, 0.7063, 0.69], ["O", 0.6451, 0.1273, 0.9803], ["O", 0.3593, 0.2879, 0.8026], ["Ta", 0.6449, 0.88, 0.9098], ["O", 0.8777, 0.8101, 0.6018], ["Ta", 0.4346, 0.8481, 0.6883], ["O", 0.7368, 0.8588, 0.7354], ["O", 0.3091, 0.8547, 0.7214], ["O", 0.7259, 0.0825, 0.7239], ["O", 0.245, 0.2967, 0.6619], ["O", 0.1423, 0.4439, 0.8071], ["O", 0.6496, 0.6396, 0.9887], ["Zr", 0.9864, 0.8773, 0.5479], ["Zr", 0.0039, 0.0827, 0.7998], ["Zr", 0.6913, 0.0111, 0.7791], ["O", 0.1625, 0.2391, 0.8793], ["Ta", 0.5981, 0.447, 0.6157], ["O", 0.5437, 0.9519, 0.7031], ["Zr", 0.3784, 0.5021, 0.5476], ["O", 0.2219, 0.4323, 0.5774], ["O", 0.4296, 0.4217, 0.6078], ["Zr", 0.3083, 0.291, 0.6061], ["O", 0.7121, 0.5747, 0.6188], ["O", 0.8575, 0.8453, 0.4554], ["O", 0.5824, 0.9543, 0.5771], ["O", 0.1901, 0.2447, 0.4805], ["O", 0.7376, 0.777, 0.8839], ["Ta", 0.1251, 0.1965, 0.6927], ["Zr", 0.875, 0.442, 0.5466], ["Zr", 0.1511, 0.3578, 0.5244], ["O", 0.9916, 0.8, 0.9651], ["O", 0.8493, 0.1432, 0.5867], ["O", 0.0146, 0.4631, 0.496], ["O", 0.1501, 0.7179, 0.8169], ["O", 0.615, 0.2987, 0.6354], ["O", 0.9628, 0.3691, 0.8913], ["Zr", 0.5124, 0.5413, 0.7331], ["Zr", 0.342, 0.567, 0.8956], ["O", 0.404, 0.3133, 0.5354], ["O", 0.1293, 0.6433, 0.9831], ["O", 0.5302, 0.7996, 0.9494], ["Zr", 0.1764, 0.8765, 0.8393], ["Ta", 0.5702, 0.1406, 0.9039], ["O", 0.8491, 0.9995, 0.7961], ["O", 0.4241, 0.6426, 0.8504], ["O", 0.732, 0.9194, 0.9568], ["O", 0.5227, 0.2727, 0.9419], ["Zr", 0.0183, 0.164, 0.5879], ["O", 0.394, 0.8882, 0.6347], ["O", 0.3364, 0.8922, 0.9768], ["O", 0.1157, 0.3379, 0.7216], ["O", 0.2625, 0.4795, 0.5041], ["O", 0.5477, 0.4045, 0.7678], ["O", 0.2919, 0.642, 0.5759], ["O", 0.3386, 0.9146, 0.5504], ["O", 0.4848, 0.1724, 0.8613], ["Zr", 0.1169, 0.0891, 0.9099], ["Zr", 0.2843, 0.7568, 0.5293], ["O", 0.0316, 0.1895, 0.6478], ["O", 0.3044, 0.7335, 0.9157], ["O", 0.067, 0.7261, 0.6335], ["O", 0.4912, 0.0164, 0.9282], ["Ta", 0.7102, 0.9808, 0.6819], ["O", 0.7413, 0.3702, 0.5798], ["O", 0.6915, 0.604, 0.7288], ["O", 0.0273, 0.9481, 0.4941], ["O", 0.2022, 0.732, 0.4779], ["O", 0.5436, 0.4904, 0.4816], ["O", 0.4088, 0.3257, 0.4507], ["O", 0.9441, 0.1292, 0.9139], ["O", 0.6543, 0.7304, 0.5564], ["O", 0.5854, 0.8853, 0.8024], ["Ta", 0.2155, 0.3164, 0.8278], ["O", 0.5713, 0.5087, 0.6702], ["O", 0.1335, 0.2336, 0.9543], ["O", 0.7103, 0.2523, 0.8966], ["O", 0.5575, 0.3822, 0.8521], ["O", 0.2734, 0.4175, 0.8739], ["Zr", 0.128, 0.3886, 0.9172], ["O", 0.7251, 0.5167, 0.8745], ["Ta", 0.4713, 0.7737, 0.8179], ["O", 0.4814, 0.6741, 0.772], ["O", 0.984, 0.3018, 0.5483], ["O", 0.6775, 0.0224, 0.884], ["Ta", 0.5227, 0.2931, 0.8088], ["O", 0.4365, 0.664, 0.5194], ["O", 0.1831, 0.2212, 0.5706], ["O", 0.3675, 0.8775, 0.4564], ["Ta", 0.2041, 0.4657, 0.7001], ["O", 0.9405, 0.6906, 0.7594], ["Ta", 0.9452, 0.8037, 0.6577], ["O", 0.5613, 0.5134, 0.5603], ["O", 0.934, 0.5757, 0.8298], ["Zr", 0.614, 0.4235, 0.9099], ["O", 0.1174, 0.942, 0.7855], ["O", 0.1115, 0.7525, 0.5529], ["Ta", 0.0538, 0.6986, 0.9231], ["Ta", 0.615, 0.6126, 0.5145], ["O", 0.0711, 0.0221, 0.8538], ["O", 0.6421, 0.265, 0.4737], ["Zr", 0.1283, 0.6042, 0.5972], ["O", 0.7626, 0.5463, 0.5162], ["O", 0.7259, 0.4342, 0.9563], ["Ta", 0.3768, 0.8763, 0.9213], ["O", 0.9802, 0.5346, 0.578], ["O", 0.2643, 0.4569, 0.955], ["O", 0.1344, 0.0087, 0.9629], ["O", 0.8632, 0.9494, 0.666], ["Ta", 0.7188, 0.8522, 0.5818], ["O", 0.9004, 0.2021, 0.8313], ["O", 0.8476, 0.7011, 0.6842], ["Ta", 0.8731, 0.2412, 0.8833], ["O", 0.4858, 0.5227, 0.9234], ["O", 0.0529, 0.8618, 0.696], ["O", 0.616, 0.1662, 0.7953], ["O", 0.7442, 0.6961, 0.8088], ["O", 0.8079, 0.9163, 0.5418], ["Ta", 0.7857, 0.7156, 0.7552], ["O", 0.6707, 0.8275, 0.6422], ["O", 0.17, 0.5261, 0.6507], ["Ta", 0.4281, 0.9798, 0.5897]]}, "definitions": "The barrier for holes is the channel's valence edge less the insulator's, and that for electrons is the insulator's conduction edge less the channel's. By our own rule, the glass's valence edge passes over one filled level for every 20 anions, which in oxides usually puts it 0.2 to 0.7 eV under the highest, and with nitrogen can put it further. Its conduction edge passes over up to as many empty levels that are spread over fewer than ten atoms.", "notes_on_the_results": {"caveats": ["The channel has next to no gap in this calculation, and any that the real one has would lower the barrier for electrons."]}, "run_times": ["r²SCAN and HSE06 on the channel's crystal in our DFT code (8 atoms): 55 s on 16 vCPUs (Intel Xeon).", "melt, quench and vibrations of the glass with PET-MAD, 6 runs (104 atoms): 978 to 2,252 s each on 4 vCPUs (AMD EPYC, Intel Xeon).", "r²SCAN relaxation of the glass in our DFT code, 6 runs (104 atoms): 138 to 628 s each on 16 vCPUs (AMD EPYC, Intel Xeon).", "levels of the glass in our DFT code, once with HSE06 and twice with dielectric-dependent PBE0, 6 runs (104 atoms): 210 to 450 s each on 16 vCPUs (AMD EPYC).", "melt and quench of the insulator on the channel with PET-MAD, 10 runs (234 atoms): 643 to 1,625 s each on 16 vCPUs (AMD EPYC, Intel Xeon).", "r²SCAN relaxation of the stack in our DFT code, 10 runs (234 atoms): 294 to 571 s each on 16 vCPUs (AMD EPYC, Intel Xeon)."]}